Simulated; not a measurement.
{"formula": "MnPdAu2", "space_group": "P4/mmm", "property": "optical response and colour of a metal", "method": {"name": "r²SCAN", "program": "dft", "known_error": "In our tests on 21 metals, its reflectance near 633 nm missed the measured one by 4 percentage points in the median, but by 19 to 28 in copper, TiN and AuAl₂, and in an earlier test by 38 in VN."}, "notes": ["The spectrum is that of independent particles, without local fields or spin–orbit coupling. The free electrons' damping isn't calculated, but taken as 0.1 eV. The transitions between bands are smeared by 0.1 eV, and their lifetimes, which would smooth peaks and dips, are left out.", "A reflectance is a flat surface's at normal incidence, and the colour is that of its mirror reflection in daylight. They and ε are means over polarisations. The film is free-standing and has that mean ε, and the sunlight is AM1.5G. The sphere is far smaller than the wavelength, and a value for a range is a mean over photon energy. The dip is the lowest clear local minimum from 390 to 750 nm, and its place is only rough.", "r²SCAN puts the filled d bands of Au too high, so any transitions from them begin too low, in a true metal by some tenths of an eV. These are the figures of the magnetic order that is given, and can change much with that order. The plasma energy and colour can be far off if the moments are false.", "The lowest plasmon is taken as the first energy at which ε₁ rises through zero with an ε₂ under 2, or under 5 if that zero is sharp.", "The remaining notes are on the crystal's structure and ground state.", "r²SCAN can give a metal moments that are too large, or that the real one lacks, and can choose the wrong order."], "values": {"unscreened_plasma_energy_of_free_electrons_eV": 5.95, "least_unscreened_plasma_energy_over_polarisations_eV": 5.84, "polarisation_of_plasmon_and_onset": "none, as they are those of the mean ε", "lowest_plasmon_eV": null, "interband_onset_eV": null, "reflectance_percent": {"450 nm": 48, "550 nm": 53, "633 nm": 56, "650 nm": 56}, "permittivity_at_633_nm": {"ε1": -3.9, "ε2": 18}, "dip_in_reflectance": {"wavelength_nm": 440, "reflectance_percent": 47}, "interband_ε2": {"0.5 eV": 31, "0.75 eV": 25, "1 eV": 22, "1.25 eV": 20, "1.5 eV": 23, "2 eV": 17, "3 eV": 13, "5 eV": 5.2}, "plasmonic_quality_−ε1/ε2_at_633_nm": 0.22, "colour_CIELAB": {"L*": 78, "a*": 0, "b*": 5, "C*": 5}, "sunlight_absorbed_by_an_opaque_piece_percent": 39, "daylight_through_a_10_nm_film_percent": 28, "width_of_hyperbolic_range_eV": 0.0, "absorption_of_a_small_sphere_in_water_um2_per_um3": {"400 to 700 nm": 18, "700 to 1350 nm": 6.3}, "mean_interband_ε2_from_800_to_2500_nm": 24}, "structure": {"cell": {"a": 3.409, "c": 5.63}, "sites": [["Mn", "1a", 0, 0, 0], ["Pd", "1b", 0, 0, 0.5], ["Au", "2h", 0.5, 0.5, 0.2463]], "relaxed_in": "r²SCAN", "starting_structure": "a calculated one from the Alexandria database"}, "ground_state": {"method": "r²SCAN", "program": "dft", "energy_above_hull_meV_per_atom": 51, "magnetic_order": "ferromagnetic"}, "notes_on_the_results": {"notes": ["The free electrons' plasma energy is 5.95 eV (5.8 across c and 6.2 along c). The mean ε₁ first rises through zero at 5.91 eV, but with an ε₂ of 4.7 that is too damped to count as a plasmon. With such a loss a zero counts only if its width is under a fifth of its energy, and this one's width is more than that energy. The mean ε has no plasmon up to 24 eV.", "The mean ε₂ of the transitions between bands is already over 1 at 0.3 eV, the lowest energy that is looked at, so no onset is given.", "At 633 nm, by axis, ε is −1.6 + 16i across c and −8.6 + 22i along c. Depending on the polarisation, it reflects 52% across c and 64% along c, a contrast of 12 points.", "The absorption of a small sphere of it in water has no strong, clear peak between 0.5 and 5 eV, but rises to 88 μm² per μm³ by 5 eV. The sphere's plasmon needs ε₁ near −3.5 and a small ε₂.", "From 2.92 eV to 3.29 eV, ε₁ is negative for one polarisation and positive for another, and that is the widest of several such stretches. But to count as hyperbolic it has to be larger in size than ε₂ in both, and no such range is 0.05 eV wide. Within that stretch it comes nearest at 3.08 eV, where ε is −2.7 + 13i across c and 2.3 + 13i along c.", "The remaining notes are on the crystal's structure and ground state.", "The crystal lies 51 meV per atom above another structure of this formula, one from OQMD in space group I-4m2."]}, "run_times": {"this_property": ["r²SCAN single point with independent-particle optics (4 atoms, 3,136 k-points, 1,568-point k-mesh for the optics, 71 bands, k·p interpolation between the k-points, spin-polarised): 3.5 min on 4 vCPUs (Intel Xeon)."]}}